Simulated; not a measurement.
{"formula": "SrScS2", "space_group": "R-3m", "property": "relaxed structure and formation energy", "method": {"name": "r²SCAN", "program": "dft", "known_error": "On compounds other than oxides and halides in our tests, it missed measured formation enthalpies by 0.06 eV per atom and volumes by 1.6% on average. Its competing phases and elements may have used any of our builds. Put on one zero, their energies agreed within 0.13 meV per atom in nine of ten, but about one magnetic run in fifty ended in another state."}, "notes": ["A learned potential took the relaxation's first steps, and DFT finished it. No distortion of lower symmetry was looked for, except any that an order of spins or orbitals brings, so the crystal may be unstable against one.", "The hull is built from a list of measured and predicted phases of these elements, in the same method. Most of those were relaxed by a learned potential and then loosely by DFT, which in a few left the potential's cell as it was.", "In our tests the cohesive energies of 22 transition metals missed by 0.4 eV per atom on average, and a compound carries its elements' errors in proportion.", "The states at the Fermi level are averaged over about 0.1 eV.", "The formation energy is relative to fcc Sr (ferromagnetic in r²SCAN, unlike the real metal; the moments lower that metal by about 8 meV per Sr atom), hcp Sc (ferromagnetic in r²SCAN, unlike the real metal; the moments lower that metal by about 40 meV per Sc atom) and orthorhombic S₈.", "Our list of phases has no other structure of this formula, so none was compared."], "values": {"formation_energy_eV_per_atom": -2.205, "energy_above_hull_meV_per_atom": 89, "cohesive_energy_eV_per_atom": 5.14, "band_gap_eV": 0.0, "states_at_fermi_level_per_eV_per_atom": 0.45, "unenhanced_sommerfeld_coefficient_mJ_per_K2_per_mol_of_atoms": 1.06, "density_g_per_cm3": 3.75, "volume_Å3_per_atom": 21.78, "magnetic_order": "none", "dimensions_of_bonding": 3, "is_polar": false, "nearest_neighbours_Å": {"Sc–S": 2.67, "Sr–S": 2.93}, "neighbours": {"Sr": "6 S at 2.93 Å [SrS₆ octahedron, angles 83 to 97°]", "Sc": "6 S at 2.67 Å [ScS₆ octahedron, angles 86 to 94°]", "S": "3 Sc at 2.67 Å and 3 Sr at 2.93 Å"}, "shortest_distances_of_other_pairs_Å": {"Sr–Sr": 3.9, "Sc–Sc": 3.9, "Sr–Sc": 4.0}, "lowest_mixture_of_other_formulas": [{"formula": "ScS", "space_group": "P6_3/mmc", "share_of_atoms": 0.5, "formation_energy_eV_per_atom": -2.123, "structure_is_by_analogy": true}, {"formula": "SrS", "space_group": "Fm-3m", "share_of_atoms": 0.5, "formation_energy_eV_per_atom": -2.464, "structure_is_from": "the Materials Project"}], "energy_above_that_mixture_meV_per_atom": 89}, "structure": {"cell": {"a": 3.903, "c": 19.816}, "sites": [["Sr", "3a", 0, 0, 0], ["Sc", "3b", 0, 0, 0.5], ["S", "6c", 0, 0, 0.2387]], "relaxed_in": "r²SCAN", "before_relaxation": {"source": "a calculated one from the Alexandria database", "space_group": "R-3m", "cell": {"a": 3.911, "c": 19.884}, "sites": [["Sr", "3a", 0, 0, 0], ["Sc", "3b", 0, 0, 0.5], ["S", "6c", 0, 0, 0.2387]]}}, "notes_on_the_results": {"notes": ["Through its 6 S, Sr shares edges with 6 Sr and 6 Sc, and corners with 6 Sc. Through its 6 S, Sc shares edges with 6 Sr and 6 Sc, and corners with 6 Sr.", "No lower state came from starting with parallel or opposed spins."]}, "run_times": {"relaxation_and_ground_state": ["The learned potential PET-MAD, first guess at the structure, which DFT may not use (4 atoms): 9 s on 4 vCPUs (Intel Xeon).", "r²SCAN single point, 8 runs: from 5 s (4 atoms, 108 k-points, spin-polarised) to 17 s (8 atoms, 196 k-points, spin-polarised, light settings) on 4 vCPUs (Intel Xeon), summing to 76 s.", "r²SCAN relaxation (4 atoms, 500 k-points, 5 steps): 7 s on 4 vCPUs (Intel Xeon).", "r²SCAN relaxation (4 atoms, 2,916 k-points, 4 steps): 8 s on 16 vCPUs (Intel Xeon).", "r²SCAN single point with band energies (4 atoms, 500 k-points, bands at 266 k-points): 11 s on 4 vCPUs (Intel Xeon).", "Together these used 9.0 vCPU-minutes."]}}